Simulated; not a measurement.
{"formula": "RhIr2", "space_group": "P-3m1", "property": "electric field gradients and quadrupole couplings", "method": {"name": "r²SCAN", "program": "dft", "known_error": "These runs use's own PAW data, which differ from the ground state's."}, "notes": ["The gradients are for atoms at rest. Vzz is the tensor's principal value of largest size. A coupling is the size of eQVzz/h, for the isotope's tabulated quadrupole moment Q (Stone, IAEA, INDC(NDS)-0833, 2021).", "Spin–orbit coupling is left out, which can move the gradients at and beside Ir. In our tests it moved some heavy elements' by next to nothing, and Bi's in Bi₂Se₃ by over half."], "caution": "Some of these results are doubtful; see the notes after them.", "values": {"sites": {"Rh": {"Vzz_1e21_V_per_m2": -0.64, "asymmetry": 0.0}, "Ir": {"Vzz_1e21_V_per_m2": 1.79, "asymmetry": 0.0, "Vzz_axis": "along c", "isotope": "191Ir", "quadrupole_coupling_size_MHz": 35.4, "highest_NQR_line_MHz": 17.7}}}, "structure": {"cell": {"a": 2.708, "c": 6.633}, "sites": [["Rh", "1a", 0, 0, 0], ["Ir", "2d", "1/3", "2/3", 0.3338]], "relaxed_in": "r²SCAN", "starting_structure": "a calculated one from the Alexandria database"}, "ground_state": {"method": "r²SCAN", "program": "dft", "energy_above_hull_meV_per_atom": 10, "magnetic_order": "none"}, "notes_on_the_results": {"notes": ["At Ir, a coarser mesh of k-points changes the gradient by 10%.", "By Löwdin's projections in the DFT code, Ir's d orbitals hold 7.84 electrons, and dxy + dx²−y² − (dxz + dyz)/2 − dz² is −0.02, with z along the axis of Vzz. These counts move charge from anions to cations, so they compare only between sites with like neighbours, and to about 0.03 electron. A positive imbalance makes Vzz more positive, but uneven p orbitals, which aren't counted, often outweigh it.", "The gradient at Ir is less sure than the known error says.", "At Rh, a coarser mesh of k-points may change the gradient by up to a quarter, or by 0.04 × 10²¹ V/m² where it is small.", "The remaining notes are on the crystal's structure and ground state.", "The crystal lies 10 meV per atom above another structure of this formula, one from Alexandria in space group Immm."]}, "run_times": {"this_property": ["r²SCAN single point with electric field gradients (3 atoms, 24,696 k-points): 2.2 min on 4 vCPUs (Intel Xeon).", "r²SCAN single point with electric field gradients on a coarser k-mesh as a check (3 atoms, 9,000 k-points): 48 s on 4 vCPUs (Intel Xeon).", "r²SCAN single point (3 atoms, 4,608 k-points): 17 s on 4 vCPUs (Intel Xeon).", "Together these used 13 vCPU-minutes."]}}